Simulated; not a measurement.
{"formula": "SrSn(PO4)2", "space_group": "C2/c", "property": "point defect", "of": {"defect": "interstitial Sr"}, "method": {"name": "r²SCAN supercell at one k-point, searched from several starting structures in PBEsol, corrected for its size, and set against HSE06's band edges", "program": "VASP 6.6.1, with our DFT code for the band edges and the permittivity, and pydefect 0.10.1 for the correction"}, "notes": ["Charges from +2 to −4 were calculated, in a supercell of 96 atoms whose images lie 9.7 Å apart. There, at one mean-value k-point, away from Γ, VASP relaxed 14 defect structures with PBEsol, and then, with r²SCAN, the best at each charge that the defect held. A relaxation stops, often at its first step in the second functional, once it is predicted to gain under 4 meV more in the first or 8 meV in the second, and that gain is counted. One that runs out of steps may have up to 50 meV left. The size correction (after Kumagai and Oba) uses a static permittivity of 6.5 to 9.5 by axis.", "Only its likeliest places were calculated, so a lower one may have been missed. Only the nearest neighbours are listed, so longer bonds may be left out.", "The remaining notes are on the crystal's structure and ground state.", "The gap in r²SCAN is typically 20 to 30% too narrow, by our tests."], "caution": "Some of these results are doubtful; see the notes after them.", "structure": {"cell": {"a": 16.746, "b": 5.24, "c": 8.133, "beta": 115.98}, "sites": [["Sr", "4e", 0, 0.6796, 0.25], ["Sn", "4c", 0.25, 0.25, 0], ["P", "8f", 0.1416, 0.2383, 0.258], ["O", "8f", 0.0513, 0.2801, 0.1012], ["O", "8f", 0.1416, 0.0197, 0.8544], ["O", "8f", 0.1584, 0.459, 0.3983], ["O", "8f", 0.2209, 0.2297, 0.2127]], "relaxed_in": "r²SCAN", "starting_structure": "a measured one from the Crystallography Open Database"}, "values": {"stable_charges": null, "transition_levels": null, "formation_energy_with_fermi_level_at_valence_band_top_eV": null, "formation_energy_with_fermi_level_in_mid_gap_eV": null}, "ground_state": {"method": "r²SCAN", "program": "our DFT code", "energy_above_hull_meV_per_atom": 0, "magnetic_order": "none"}, "notes_on_the_results": {"notes": ["The band edges are HSE06's, by our DFT code, 5.8 eV apart. Aligned by the mean electrostatic potential, HSE06's valence-band top lies 0.84 eV below r²SCAN's, and its conduction-band bottom 0.30 eV above r²SCAN's, whose gap is 4.69 eV with the supercell's settings. These values leave out spin–orbit coupling, which hardly changes the ground state's gap. Unless it is said below, a deep level stays put while those edges move, so its depth changes by that edge's shift.", "The defect's levels aren't settled, since at a charge of −3 a run didn't finish or didn't settle, and at a charge of −2 and −4 the whole cell rearranged.", "The study goes on without counting those runs of the defect, so none of the numbers below is settled. That leaves no calculated state at a charge of −3 and −4, though one there may be stable. It may lie far lower, so any formation energy below may be far too high, and any charge beyond those that were calculated is a guess. As the Fermi level rises through the gap, the defect's charge goes from +2 to 0, then −1, then −2. (+2/0) lies 3.92 eV above the valence-band top and 1.90 eV below the conduction-band bottom. It takes more than one electron at once (negative U), and there the charge +1 lies 0.41 eV higher. (0/−1) lies 4.79 eV above the valence-band top and 1.03 eV below the conduction-band bottom. (−1/−2) lies 5.59 eV above the valence-band top and 0.23 eV below the conduction-band bottom.", "At a charge of +2, it has 8 O at 2.35 to 2.73 Å. At a charge of 0, it has 8 O at 2.47 to 2.73 Å and 1 P at 2.90 Å, and 2 O atoms have moved 1.0 to 1.2 Å off their sites. At a charge of −1, with one unpaired electron and 50% of the atoms' spin on one Sn, it has 8 O at 2.49 to 2.70 Å and 2 P at 2.94 to 3.03 Å, and 2 O atoms have moved 1.0 to 1.2 Å off their sites. At a charge of −2, it has 10 O at 2.42 to 2.95 Å and 1 P at 2.86 Å, and one O atom has moved 1.3 Å towards it.", "Formation energy, not settled: 1.70 eV with the Fermi level in mid-gap (−4.13 eV at the valence-band top and 2.45 eV at the conduction-band bottom), under the conditions of growth that favour the defect most, with a chemical potential, counted from the element at 0 K, of −5.16 eV for Sr, in equilibrium with solid Sr₂P₂O₇ from the Materials Project, solid Sr₂SnO(PO₄)₂ (structure by analogy) and solid Sn₃(PO₄)₂ from the Materials Project. Under the conditions that favour it least, it costs 2.32 eV more. Where the energy is below zero, the defect would form until it had moved the Fermi level.", "At a charge of 0 the defect can capture a hole from the valence-band top, which frees 3.52 eV. Its luminescence isn't settled, since its levels aren't, so these numbers are only for information. The atoms then move, by 8.9 amu^½ Å in mass-weighted distance, and give 1.61 eV to phonons, so the emission peaks at 1.90 eV. Of that relaxation, 0.35 eV is the correction for the cell's size, mostly for the ions' polarisation beyond it. The motion and its forces are only those within the cell. By the forces that set off that motion, the phonons' mean energy is 62 meV, and so the Huang–Rhys factor is 26. That makes the band 0.74 eV wide at half its height in the cold, and 0.81 eV at 300 K. The two states' parabolas cross 0.56 eV up, which is the classical barrier to capture without light. Any error in HSE06's gap passes into these energies. This capture is at the level (+1/0), 3.52 eV above the valence-band top and 2.31 eV below the conduction-band bottom. That isn't among the levels above, since the state at a charge of +1 misses being stable by 0.41 eV where it comes nearest. In that state, with one unpaired electron and 49% of the atoms' spin on one Sn, it has 7 O at 2.38 to 2.77 Å.", "At a charge of −1, −2, −3 and −4 at least one starting structure didn't settle, or rearranged the whole cell, and is left out. That near the conduction-band bottom, and at so high a charge, (−1/−2) may not lie in the gap at all, given the error of the correction for the cell's size. At a charge of −1 or −2 the defect has more electrons than its kind usually holds. The extra electrons may be trapped on the host's atoms beside it, and no run shows whether they would be lower if trapped far away.", "These further numbers aren't settled. States at a charge of −2 and −4 aren't counted, since the whole cell rearranged. If they are counted, then by r²SCAN's own states, at +2, +1, 0, −1, −2 and −4, (0/−2) lies 1.45 eV below the conduction-band bottom, and (−2/−4) lies 0.86 eV below the conduction-band bottom."], "on_the_method": {"known_error": "This sort of defect wasn't checked systematically, but donors' levels deeper than 0.1 eV were 0.4 eV from measured ones on average, and anion vacancies' 0.6 eV; formation energies were 0.5 eV off for Schottky and Frenkel pairs, nearly all in halides, and a like calculation of neutral oxygen vacancies was 0.8 eV off."}}, "run_times": {"this_property": ["Our DFT code, r²SCAN single point (24 atoms, 36 k-points): 17 s on 4 vCPUs (AMD EPYC).", "Our DFT code, HSE06 single point (24 atoms, 16 k-points): 40 s on 16 vCPUs (AMD EPYC).", "Our DFT code, r²SCAN single point with band energies (24 atoms, 72 k-points, bands at 4 k-points): 8 s on 16 vCPUs (AMD EPYC).", "Our DFT code, r²SCAN DFPT Γ-point phonons, permittivity and Born charges with their ground state (24 atoms, 36 k-points, further k-points of its own for the field's response): 44 s on 16 vCPUs (AMD EPYC).", "pydefect, finite-size charge corrections, 18 runs: 2 to 6 s each on 4 vCPUs (Intel Xeon), summing to 58 s.", "Its runs, timed or not, include those on the perfect crystal, and any on an element, but not those behind its hull of competing phases."]}}